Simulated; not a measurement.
{"formula": "SrHfSi3O9", "space_group": "P-6c2", "property": "point defect", "of": {"defect": "P on Si's site"}, "method": {"name": "r²SCAN supercell at one k-point, searched from several starting structures in PBEsol, corrected for its size, and set against HSE06's band edges", "program": "VASP 6.6.1, with our DFT code for the band edges and the permittivity, and pydefect 0.10.1 for the correction"}, "notes": ["Charges from +1 to −1 were calculated, in a supercell of 84 atoms whose images lie 10.0 Å apart. There, at one mean-value k-point, away from Γ, VASP relaxed twelve defect structures with PBEsol, and then, with r²SCAN, the best at each charge that the defect held. A relaxation stops, often at its first step in the second functional, once it is predicted to gain under 4 meV more in the first or 8 meV in the second, and that gain is counted. One that runs out of steps may have up to 50 meV left. The size correction (after Kumagai and Oba) uses a static permittivity of 8.3.", "The remaining notes are on the crystal's structure and ground state.", "The gap in r²SCAN is typically 20 to 30% too narrow, by our tests."], "caution": "Some of these results are doubtful; see the notes after them.", "values": {"host_band_gap_eV": 6.54, "stable_charges": [1, -1], "transition_levels": [{"charges": "+1/-1", "above_valence_band_eV": 5.04, "below_conduction_band_eV": 1.51}], "formation_energy_with_fermi_level_at_valence_band_top_eV": {"+1": -2.89, "-1": 7.19}, "formation_energy_with_fermi_level_in_mid_gap_eV": 0.38, "growth_for_these_energies": {"favours_the_defect": "most", "chemical_potentials_from_elements_at_0_K_eV": {"P": 0.0, "Si": -1.39}, "in_equilibrium_with": ["elemental P", "solid SiO₂ from the Materials Project", "solid SrHfSi₂O₇ from OQMD", "solid HfSiO₄ from the Materials Project", "solid Sr₃(PO₄)₂ from the Materials Project"]}}, "structure": {"cell": {"a": 6.622, "c": 10.036}, "sites": [["Sr", "2a", 0, 0, 0], ["Hf", "2c", "1/3", "2/3", 0], ["Si", "6k", 0.4333, 0.052, 0.25], ["O", "6k", 0.419, 0.2912, 0.25], ["O", "12l", 0.0877, 0.394, 0.1157]], "relaxed_in": "r²SCAN", "starting_structure": "a guess, made by putting other elements into another crystal's structure, and relaxing or resizing it with learned potentials"}, "ground_state": {"method": "r²SCAN", "program": "our DFT code", "energy_above_hull_meV_per_atom": 2, "magnetic_order": "none"}, "notes_on_the_results": {"notes": ["Aligned by the mean electrostatic potential, HSE06's valence-band top lies 0.81 eV below r²SCAN's, and its conduction-band bottom 0.33 eV above r²SCAN's, whose gap is 5.40 eV with the supercell's settings. These values leave out spin–orbit coupling, which hardly changes the ground state's gap. Unless it is said below, a deep level stays put while those edges move, so its depth changes by that edge's shift.", "The level (+1/−1) takes more than one electron at once (negative U), and there the charge 0 lies 0.46 eV higher with its electron self-trapped (and its self-interaction taken out).", "At a charge of +1, it has 4 O at 1.52 to 1.56 Å, where Si had 4 O at 1.62 Å. At a charge of −1, it has 3 O at 1.58 Å, where Si had 4 O at 1.62 Å (of which 1 O is now 3.77 Å away), and lies 1.2 Å off the site, and one O atom has moved 1.1 Å away from the defect's site.", "These energies put the crystal 2 meV per atom above its competing phases of other formulas, which is within the functional's error, so it is taken as level with them, which narrows the chemical potentials' range or fixes them.", "The following capture's numbers are only for information, and aren't settled, since one of its two states is never stable. At a charge of 0 the defect can capture a hole from the valence-band top, which frees 5.50 eV. The atoms then move, by 2.9 amu^½ Å in mass-weighted distance, and give 3.09 eV to phonons, so the emission peaks at 2.41 eV. Of that relaxation, 0.45 eV is the correction for the cell's size, mostly for the ions' polarisation beyond it. The motion and its forces are only those within the cell. By the forces that set off that motion, the phonons' mean energy is 75 meV, and so the Huang–Rhys factor is 41. That makes the band 1.13 eV wide at half its height in the cold, and 1.20 eV at 300 K. The two states' parabolas cross 0.47 eV up, which is the classical barrier to capture without light. Any error in HSE06's gap passes into these energies. This capture is at the level (+1/0), 5.50 eV above the valence-band top and 1.05 eV below the conduction-band bottom. That isn't among the levels above, since the state at a charge of 0 misses being stable by 0.46 eV where it comes nearest. In that state the electron traps itself. 32% of its orbital is on one P, with 55% in all on three O nearby. The P's 4 bonds to O, of 1.52 to 1.56 Å, lengthen by between 0.08 and 0.10 Å. The P moves 0.29 Å relative to those neighbours.", "With the Fermi level at the valence-band top, the formation energy is 2.61 eV at a charge of 0. By these runs that charge is never stable.", "O₂ is taken as no richer than at 1000 K and 1 bar, and all else is at 0 K. With the Fermi level less than 2.89 eV above the valence-band top its energy is below zero, so it would form until it had pushed the Fermi level back.", "Only the nearest neighbours are listed, so longer bonds may be left out. HSE06 often makes so wide a gap too narrow, by a few tenths of an eV or, in the widest, by over 2 eV, so levels may lie further from one edge or both than is given, and one just inside the true gap may be missed. The edges' error also passes into the formation energies of charged states, and of those with a shallow or localised carrier."], "on_the_method": {"known_error": "Twenty donors' levels were 0.15 eV from measured ones on average, but the seven deeper than 0.1 eV were 0.4 off and the worst 1.4; formation energies were 0.5 eV off for Schottky and Frenkel pairs, nearly all in halides, and a like calculation of neutral oxygen vacancies was 0.8 eV off."}}, "run_times": {"this_property": ["Our DFT code, r²SCAN single point (28 atoms, 48 k-points): 16 s on 4 vCPUs (Intel Xeon).", "Our DFT code, HSE06 single point with band energies (28 atoms, 18 k-points, bands at 1 k-point): 89 s on 16 vCPUs (Intel Xeon).", "Our DFT code, r²SCAN single point with band energies (28 atoms, 75 k-points, bands at 4 k-points): 23 s on 4 vCPUs (Intel Xeon).", "Our DFT code, r²SCAN DFPT Γ-point phonons, permittivity and Born charges with their ground state (28 atoms, 48 k-points, further k-points of its own for the field's response): 80 s on 16 vCPUs (AMD EPYC).", "pydefect, finite-size charge corrections, 16 runs: 2 to 4 s each on 4 vCPUs (AMD EPYC), summing to 43 s.", "Its runs, timed or not, include those on the perfect crystal, and any on an element, but not those behind its hull of competing phases."]}}